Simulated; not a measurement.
{"formula": "Bi2Se3", "space_group": "C2/m", "property": "effective masses", "method": {"name": "r²SCAN+rVV10 without spin–orbit coupling or phonons, as the bare bands' conductivity masses, averaged over each edge's carriers at 300 K", "program": "The DFT code and BoltzTraP2 26.3.1"}, "notes": ["The layers lie in the bc plane.", "A carrier's mass is the harmonic mean over directions.", "The distance to the next band is the least at one k-point, among the states within 0.1 eV of the edge.", "Spin–orbit coupling on its heavy atoms can change the masses markedly.", "Coordinates of k are in the reciprocal axes of the conventional cell.", "The remaining notes are on the crystal's structure and ground state.", "A crystal with this formula and space group has been made, but this one began from another, predicted structure, and needn't have the same arrangement of atoms.", "The ground state's two gaps alone don't show whether spin–orbit coupling has inverted the bands.", "Without spin–orbit coupling, the gap in r²SCAN+rVV10 of a compound of Pb, Bi or Po can be far wider than the real one, as it is in PbTe and Bi₂Te₃.", "With spin–orbit coupling a gap in r²SCAN+rVV10 is usually too narrow, unless the bands are inverted, so it needn't be nearer the real one than the gap without."], "caution": "Some of these results are doubtful; see the notes after them.", "structure": {"cell": {"a": 14.631, "b": 4.113, "c": 9.936, "beta": 95.4}, "sites": [["Bi", "4i", 0.1193, 0, 0.472], ["Bi", "4i", 0.3125, 0, 0.8677], ["Se", "4i", 0.1261, 0, 0.9515], ["Se", "4i", 0.273, 0, 0.3394], ["Se", "4i", 0.4671, 0, 0.6913]], "relaxed_in": "r²SCAN+rVV10", "starting_structure": "a calculated one from the Open Quantum Materials Database"}, "values": {"electron_mass_mₑ": 0.26, "electron_masses_by_direction_mₑ": {"at 20° from [10−1]": 0.17, "along b": 0.24, "at 2° from [101]": 0.73}, "electron_mass_within_layers_mₑ": 0.23, "electron_density_of_states_mass_mₑ": 0.54, "effective_density_of_conduction_states_at_300_K_per_cm3": 1e+19, "conduction_bottom_at": "near k = (0.44, 0, −0.43)", "distance_to_the_next_conduction_band_eV": 0.37, "hole_mass_mₑ": 0.71, "hole_masses_by_direction_mₑ": {"at 15° from the normal to the ab plane": 0.61, "at 15° from a": 0.74, "along b": 0.83}, "hole_mass_within_layers_mₑ": 0.71, "hole_density_of_states_mass_mₑ": 1.5, "effective_density_of_valence_states_at_300_K_per_cm3": 4.5e+19, "valence_top_at": "near k = (0.4, 0, −0.38)", "distance_to_the_next_valence_band_eV": 0.15}, "measured": ["Measured on Bi2Se3 (R-3m): electron mass 0.155 m_e.", "Measured on Bi2Se3 (R-3m): electron mass 0.15 m_e (single crystal, in the basal plane, magneto-optical transmission and Shubnikov-de Haas).", "Measured on Bi2Se3 (trigonal, R-3m): electron mass 0.15 m_e (density-of-states).", "Measured on Bi2Se3 (rhombohedral layered (tetradymite), R-3m): electron mass 0.105 m_e (in the basal plane, magnetoabsorption).", "Measured on Bi2Se3 (rhombohedral tetradymite type, R-3m): electron mass 0.19 m_e (in the basal plane, ARPES).", "Measured on Bi2Se3 (R-3m): hole mass 0.12 m_e.", "Measured on Bi2Se3 (R-3m): hole mass 0.24 m_e (in the basal plane, magneto-transport)."], "ground_state": {"method": "r²SCAN+rVV10", "program": "dft", "energy_above_hull_meV_per_atom": 33, "magnetic_order": "none"}, "notes_on_the_results": {"notes": ["The remaining notes are on the crystal's structure and ground state.", "The crystal lies 33 meV per atom above another structure of this formula, a measured one (COD 9011965) in space group R-3m."], "on_the_method": {"known_error": "Spin–orbit coupling takes much of this crystal's gap, so these masses can be far off, which our tests don't cover."}}, "run_times": {"this_property": ["r²SCAN+rVV10 single point with band energies, 5 runs (10 atoms, 36 k-points): from 8 s (bands at 58 k-points) to 21 s (bands at 320 k-points) on 16 vCPUs (AMD EPYC), summing to 75 s.", "r²SCAN+rVV10 single point with band energies, 2 runs (10 atoms, 36 k-points): 8 s (bands at 2 k-points) and 14 s (bands at 25 k-points) on 4 vCPUs (AMD EPYC).", "BoltzTraP2, band interpolation and Boltzmann transport (10 atoms, 5 bands, 571 irreducible k-points): 34 s on 4 vCPUs (AMD EPYC).", "Together these used 24 vCPU-minutes."]}}